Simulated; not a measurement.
{"material": "A free film of monoclinic (P2₁/c) HfO2 with (010) faces, 2 layers of cations thick, at its crystal's own lattice, bare", "series": ["A free film of HfO2 with faces that come from the fluorite cube's {100}, 2 layers of cations thick, at its crystal's own lattice, bare. What changes is the phase and its face.", "A free film of monoclinic (P2₁/c) HfO2 with (010) faces, at its crystal's own lattice, bare. What changes is the thickness.", "A free film of a compound in the phase monoclinic (P2₁/c) with (010) faces, 2 layers of cations thick, at its crystal's own lattice, bare. What changes is the compound."], "method": "Plane-wave PAW DFT in VASP 6.6.1, with static nuclei and a 600 eV cutoff, on a neutral periodic film of Hf4O8 with 14 Å of vacuum and a dipole correction. It was cut from the crystal's r²SCAN+rVV10 structure (indexed on a cell of 5.087, 5.183 and 5.249 Å at 90.0°, 99.3° and 90.0°), with a face of 5.087 × 5.249 Å at 80.7°. Energies are on a 2×2 k-mesh that is shifted off Γ. Levels are on a 2×2 one with Γ, which can miss a band's edge, and so are HSE06's energies, as differences from r²SCAN+rVV10's. One-shot HSE06 is HSE06's energy and levels on r²SCAN+rVV10's orbitals, without self-consistency. There is no vibrational energy, substrate or electrode. The learned potential PET-MAD, with an electrostatic term of ours, relaxed 162 arrangements of a face on 1 cut between the layers of cations, with the inside held, and then 20 whole films. It also relaxed 17 starts made from the forms that like films take at another thickness or strain, in a smaller cell or in a like compound. With steps from PET-MAD, r²SCAN+rVV10 relaxed 5 structures, and this is the lowest that keeps the phase. The others ended -0.04, +0.29, +0.29 and -4.52 eV from it. No larger cell was searched, and no other phase unless this film or a like one fell into it. Every atom was free, with no symmetry. The other functionals' values are single points on that structure and on its crystal's. By our own marks, a film keeps its phase if at most a twentieth of its middle layers' bonds break, as few are new, and as vectors they lie within 0.42 Å of the crystal's on average. A bond that moves by over 1.2 Å counts as broken.", "known_errors": ["r²SCAN+rVV10's bare surface energies, as means over Wulff shapes, against 17 measured on oxides, nearly all by calorimetry on powders: 28% off on average (our mark is 25%), and 7 are too large in size; the changes between them are 79% off (mark 50%), and 37 of 49 go the right way. This missed our marks. The measurements disagree too: monoclinic ZrO2 has 3.45 J/m² by its heat of solution (Radha et al., 2009), and 1.93 by that of adsorbing water (Drazin and Castro, 2015).", "r²SCAN+rVV10's shifts of the outer atoms, against 18 from diffraction on TiO2, Al2O3, MgO and ZnO: 64% off on average (our mark is 40%), and 12 are too large in size; 16 of 18 have the right sign. This missed our marks.", "The crystals' ionisation energies in HSE06, one-shot or self-consistent, against 9 from photoemission on oxides and GaN: 7% off on average (our mark is 10%), and 3 are too large in size; the changes between them are 71% off (mark 50%), and 24 of 27 go the right way. This missed our marks.", "A search with twice the effort, from another seed, found a lower form, by over 0.02 J/m², in 0 of 40 bare films that keep their phase. The largest gain was 0.00 J/m², or 0% of their mean surface energy.", "The records give the forms so found, but a film with no such start may have missed as much.", "In PBEsol, Quantum ESPRESSO's energies for each area differ from VASP's by 1.1% on average, in 82 of our bare films.", "On average over the 348 of our bare HfO2 films that had both, one-shot HSE06 differs from self-consistent HSE06 by 0.3% in the energy for each area, +0.05 eV (+0.6%) in the ionisation energy and +0.13 eV (+2.5%) in the gap.", "Another code, our DFT code, with its own PAW files, puts the polar, antipolar and tetragonal crystals' r²SCAN+rVV10 energies over the monoclinic's within 2.1 meV per cation of VASP's, and within 3.5%."], "doubts": ["Some of these results are doubtful; see the notes after them."], "thickness_at_the_crystal's_density_nm": 0.52, "r²SCAN+rVV10_phase": "Of the 14 bonds that its middle has as cut, it has broken 0, and it has made 0 new. As vectors they lie 0.38 Å from the crystal's. The coordination there is 4.9. So it keeps its phase. It is only metastable, as another film that was found lies 4.52 eV a cell (1130 meV per cation) lower in r²SCAN+rVV10, at the same lattice. Of the 14 bonds that that one's middle has as cut, it has broken 4, and it has made 2 new. As vectors they lie 0.94 Å from the crystal's. The coordination there is 4.9. So it has left its phase, as it was cut.", "energies": {"about": "The film's energy over that of its crystal, for the area of its two faces, so it's their mean.", "surface_energy_J_per_m2": {"r²SCAN+rVV10": 2.579, "r²SCAN": 2.347, "PBEsol": 2.195, "LDA": 2.43, "one-shot HSE06": 2.175, "HSE06": 2.169, "spread_as_percent_of_the_main_value": 16}, "the_compound's_usual_phase": "monoclinic (P2₁/c)", "the_film's_energy_over_that_phase's_crystal_meV_per_cation": {"r²SCAN+rVV10": 2120.8, "r²SCAN": 1929.8, "PBEsol": 1804.6, "LDA": 1997.8, "one-shot HSE06": 1788.4, "HSE06": 1783.2}}, "r²SCAN+rVV10_stress": {"about": "The film's stress beyond its crystal's, as the mean of its two faces. It's positive where a face would shrink, and x is along the cell's first axis.", "surface_stress_N_per_m": {"xx": -5.06, "yy": -0.05, "xy": 1.02}}, "levels_eV": {"the_top's_vacuum_over_the_bottom's": {"r²SCAN+rVV10": -0.01, "r²SCAN": -0.01, "PBEsol": -0.01, "LDA": -0.01, "HSE06": -0.01}, "about_the_edges": "Against the vacuum beside each face. The film's own edges are its last filled and first empty levels, wherever in the film they lie. The crystal's edges are those of the bulk, placed by the mean potential at the middle layers' cations, so they leave out surface states and confinement.", "the_film's_own_edges": {"r²SCAN+rVV10": {"top": {"ionisation_energy": 7.51, "electron_affinity": 3.63}, "bottom": {"ionisation_energy": 7.51, "electron_affinity": 3.64}, "gap": 3.88}, "one-shot HSE06": {"top": {"ionisation_energy": 8.27, "electron_affinity": 3.3}, "bottom": {"ionisation_energy": 8.28, "electron_affinity": 3.31}, "gap": 4.97}, "HSE06": {"top": {"ionisation_energy": 8.26, "electron_affinity": 3.4}, "bottom": {"ionisation_energy": 8.27, "electron_affinity": 3.41}, "gap": 4.86}}, "the_crystal's_edges": {"r²SCAN+rVV10": {"top": {"ionisation_energy": 7.4, "electron_affinity": 2.85}, "bottom": {"ionisation_energy": 7.41, "electron_affinity": 2.85}, "gap": 4.55}, "one-shot HSE06": {"top": {"ionisation_energy": 8.14, "electron_affinity": 2.38}, "bottom": {"ionisation_energy": 8.14, "electron_affinity": 2.39}, "gap": 5.75}, "HSE06": {"top": {"ionisation_energy": 8.14, "electron_affinity": 2.49}, "bottom": {"ionisation_energy": 8.15, "electron_affinity": 2.49}, "gap": 5.66}}}, "r²SCAN+rVV10_structure": {"about": "Coordinations are Hoppe's effective ones, with their weighted bond lengths. An anion's charge is Bader's, with its hydrogens'. A face's anions are those down to 1.2 Å under its outer layer of cations.", "space_group_within_0.05_A": "Pc", "its_cut_leaves_two_like_faces": true, "the_crystal": {"coordination": 6.8, "bond_A": 2.125, "bader_charge_e": 2.65, "anions": ["4 O on 3 cations at 2.08 Å, -1.30 e", "4 O on 4 cations at 2.19 Å, -1.35 e"]}, "layers_of_cations_from_the_top": {"coordination": [4.9, 4.9], "bond_A": [2.032, 2.032], "bader_charge_e": [2.54, 2.54]}, "spacings_between_them_A": [2.451], "their_changes_from_the_crystal's_percent": [-5.4], "each_face's_anions_and_any_foreign_ones_inside": {"top": ["2 O on 2 cations at 1.96 Å, -1.21 e", "1 O on 3 cations at 2.07 Å, -1.31 e", "1 O on 4 cations at 2.20 Å, -1.36 e"], "bottom": ["2 O on 2 cations at 1.96 Å, -1.21 e", "1 O on 3 cations at 2.07 Å, -1.31 e", "1 O on 4 cations at 2.20 Å, -1.36 e"]}, "cell_A": [[5.087, 0.0, 0.0], [0.849, 5.18, 0.0], [0.0, 0.0, 18.8]], "fractional_positions": {"O": "0.5579 0.9638 0.6282; 0.0627 0.1810 0.6082; 0.9187 0.8124 0.5294; 0.4455 0.5007 0.5200; 0.4454 0.0007 0.4800; 0.9185 0.3125 0.4706; 0.0625 0.6810 0.3918; 0.5577 0.4639 0.3718", "Hf": "0.2806 0.8580 0.5699; 0.7334 0.1712 0.5604; 0.7333 0.6714 0.4395; 0.2805 0.3582 0.4301"}}, "notes_on_the_results": {"doubts": ["Any faces with which it leaves its phase are passed over, so its faces needn't be those that it has at other thicknesses.", "No barrier towards the lower film was calculated, so this one may only rest on a shoulder on the way there."]}, "run_times": ["a crystal's r²SCAN+rVV10 relaxation in VASP, with steps from PET-MAD, 3 runs (12 to 24 atoms): 415 to 482 s each on 16 vCPUs (AMD EPYC).", "a search of the faces with the learned potential PET-MAD, 2 runs (12 atoms): 95 to 119 s each on 16 vCPUs (AMD EPYC).", "a film's r²SCAN+rVV10 relaxation in VASP, with steps from PET-MAD, 6 runs (12 atoms): 138 to 489 s each on 8 vCPUs (AMD EPYC, Intel Xeon).", "relaxations with the learned potential PET-MAD, 2 runs (12 atoms): 35 to 38 s each on 8 vCPUs (AMD EPYC).", "a film's single points in VASP, in r²SCAN+rVV10, r²SCAN, PBEsol and the LDA, with Bader's charges by critic2 (12 atoms): 202 s on 8 vCPUs (AMD EPYC).", "a film's one-shot HSE06 single point in VASP, after one in r²SCAN+rVV10 (12 atoms): 83 s on 16 vCPUs (Intel Xeon).", "a film's HSE06 single point in VASP, after one in r²SCAN+rVV10 (12 atoms): 307 s on 16 vCPUs (AMD EPYC).", "a crystal's single points in VASP, in r²SCAN+rVV10, r²SCAN, PBEsol and the LDA, with Bader's charges by critic2 (12 atoms): 205 s on 8 vCPUs (AMD EPYC).", "a crystal's one-shot HSE06 single point in VASP, after one in r²SCAN+rVV10, 2 runs (12 atoms): 109 to 135 s each on 8 vCPUs (AMD EPYC).", "a crystal's HSE06 single point in VASP, after one in r²SCAN+rVV10 (12 atoms): 406 s on 16 vCPUs (Intel Xeon).", "a crystal's single points in VASP, in r²SCAN+rVV10, r²SCAN, PBEsol and the LDA, with Bader's charges by critic2 (12 atoms): 176 s on 16 vCPUs (AMD EPYC).", "a crystal's HSE06 single point in VASP, after one in r²SCAN+rVV10 (12 atoms): 583 s on 32 vCPUs (AMD EPYC).", "a crystal's r²SCAN+rVV10 relaxation in VASP, with steps from PET-MAD, 6 runs (12 atoms): 264 to 519 s each on 8 vCPUs (AMD EPYC)."]}